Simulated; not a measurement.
{"formula": "TaO(PO4)", "space_group": "Pnma", "property": "infrared spectrum", "method": {"name": "r²SCAN, from the harmonic vibrations at Γ and the Born charges", "program": "dft", "known_error": "In our tests of r²SCAN on 200 measured infrared and Raman lines of 41 crystals, half of the frequencies were within 1.6% and nine in ten within 7%, soft ones worst, but no intensity was compared with a measurement."}, "notes": ["By symmetry, the optical modes are 11Ag + 7B1g + 11B2g + 7B3g, seen in Raman spectra alone; 13B1u + 9B2u + 13B3u, seen in infrared spectra alone; and 10Au, seen in neither.", "Only a few kinds of bond are examined in naming a mode's motion, so it may also stretch others.", "The lines are at their harmonic, transverse frequencies, and a negative one is imaginary. Stability away from Γ wasn't calculated. Intensities are areas, averaged over directions and for a mole of the formula as it's written. A relative one has the largest as 100, and is null where symmetry forbids the line. Brackets give the direction of the field that is absorbed. Only the main shares of the kinetic energy are given.", "The values leave out spin–orbit coupling.", "The remaining notes are on the crystal's structure and ground state.", "In a wide-gap oxide of Ti, V, Nb, Ta, Mo or W, the gap in r²SCAN is typically 0 to 15% below the measured edge of absorption, by our tests."], "caution": "Some of these results are doubtful; see the notes after them.", "values": {"infrared_active_lines": 35, "strongest_line_cm-1": null, "as_calculated_for_the_unstable_structure": {"strongest_line_cm-1": 996, "its_intensity_km_per_mol": 2292, "total_intensity_km_per_mol": 12657, "highest_polar_longitudinal_frequency_cm-1": 1251, "lines": [{"frequency_cm-1": -47, "symmetry": "Au", "relative_intensity": null, "raman_active": false, "kinetic_energy": "O 93%", "motion": "turns PO₄ groups"}, {"frequency_cm-1": -27, "symmetry": "B2u (∥ b)", "relative_intensity": 0, "raman_active": false, "kinetic_energy": "O 95%"}, {"frequency_cm-1": 58, "symmetry": "Au", "relative_intensity": null, "raman_active": false, "kinetic_energy": "Ta 68%, O 26%"}, {"frequency_cm-1": 62, "symmetry": "B2g", "relative_intensity": null, "raman_active": true, "kinetic_energy": "O 76%, Ta 22%", "motion": "turns PO₄ groups"}, {"frequency_cm-1": 73, "symmetry": "B1g", "relative_intensity": null, "raman_active": true, "kinetic_energy": "O 100%", "motion": "turns PO₄ groups"}, {"frequency_cm-1": 85, "symmetry": "B3u (∥ a)", "relative_intensity": 0, "raman_active": false, "kinetic_energy": "Ta 72%, O 21%"}, {"frequency_cm-1": 112, "symmetry": "B3g", "relative_intensity": null, "raman_active": true, "kinetic_energy": "O 86%", "motion": "turns PO₄ groups"}, {"frequency_cm-1": 115, "symmetry": "B1g", "relative_intensity": null, "raman_active": true, "kinetic_energy": "O 81%", "motion": "turns PO₄ groups"}, {"frequency_cm-1": 120, "symmetry": "Ag", "relative_intensity": null, "raman_active": true, "kinetic_energy": "Ta 83%"}, {"frequency_cm-1": 142, "symmetry": "B3g", "relative_intensity": null, "raman_active": true, "kinetic_energy": "O 93%", "motion": "turns PO₄ groups"}, {"frequency_cm-1": 158, "symmetry": "Ag", "relative_intensity": null, "raman_active": true, "kinetic_energy": "O 85%"}, {"frequency_cm-1": 161, "symmetry": "Au", "relative_intensity": null, "raman_active": false, "kinetic_energy": "O 74%, Ta 19%"}, {"frequency_cm-1": 172, "symmetry": "B1u (∥ c)", "relative_intensity": 2, "raman_active": false, "kinetic_energy": "Ta 74%, O 23%"}, {"frequency_cm-1": 176, "symmetry": "B2u (∥ b)", "relative_intensity": 0, "raman_active": false, "kinetic_energy": "O 100%"}, {"frequency_cm-1": 184, "symmetry": "B2g", "relative_intensity": null, "raman_active": true, "kinetic_energy": "Ta 57%, O 28%, P 15%"}, {"frequency_cm-1": 185, "symmetry": "B2u (∥ b)", "relative_intensity": 45, "raman_active": false, "kinetic_energy": "O 61%, Ta 33%"}, {"frequency_cm-1": 191, "symmetry": "Au", "relative_intensity": null, "raman_active": false, "kinetic_energy": "O 100%", "motion": "turns PO₄ groups"}, {"frequency_cm-1": 204, "symmetry": "Au", "relative_intensity": null, "raman_active": false, "kinetic_energy": "O 93%"}, {"frequency_cm-1": 207, "symmetry": "B2u (∥ b)", "relative_intensity": 0, "raman_active": false, "kinetic_energy": "O 97%"}, {"frequency_cm-1": 211, "symmetry": "B3g", "relative_intensity": null, "raman_active": true, "kinetic_energy": "O 56%, Ta 38%"}, {"frequency_cm-1": 214, "symmetry": "B1u (∥ c)", "relative_intensity": 2, "raman_active": false, "kinetic_energy": "O 89%"}, {"frequency_cm-1": 223, "symmetry": "B3u (∥ a)", "relative_intensity": 3, "raman_active": false, "kinetic_energy": "O 96%", "motion": "turns PO₄ groups"}, {"frequency_cm-1": 226, "symmetry": "Ag", "relative_intensity": null, "raman_active": true, "kinetic_energy": "O 53%, Ta 41%"}, {"frequency_cm-1": 228, "symmetry": "B1u (∥ c)", "relative_intensity": 28, "raman_active": false, "kinetic_energy": "O 59%, Ta 35%"}, {"frequency_cm-1": 242, "symmetry": "B1g", "relative_intensity": null, "raman_active": true, "kinetic_energy": "Ta 71%, O 27%"}, {"frequency_cm-1": 243, "symmetry": "B3u (∥ a)", "relative_intensity": 0, "raman_active": false, "kinetic_energy": "O 69%, Ta 23%"}, {"frequency_cm-1": 249, "symmetry": "B2g", "relative_intensity": null, "raman_active": true, "kinetic_energy": "Ta 76%, O 19%"}, {"frequency_cm-1": 262, "symmetry": "B1g", "relative_intensity": null, "raman_active": true, "kinetic_energy": "O 69%, Ta 18%"}, {"frequency_cm-1": 270, "symmetry": "Ag", "relative_intensity": null, "raman_active": true, "kinetic_energy": "Ta 50%, O 45%"}, {"frequency_cm-1": 271, "symmetry": "B3u (∥ a)", "relative_intensity": 35, "raman_active": false, "kinetic_energy": "O 65%, Ta 31%"}, {"frequency_cm-1": 274, "symmetry": "B3g", "relative_intensity": null, "raman_active": true, "kinetic_energy": "Ta 52%, O 46%"}, {"frequency_cm-1": 289, "symmetry": "B1u (∥ c)", "relative_intensity": 8, "raman_active": false, "kinetic_energy": "O 90%"}, {"frequency_cm-1": 295, "symmetry": "B2g", "relative_intensity": null, "raman_active": true, "kinetic_energy": "O 68%, Ta 23%"}, {"frequency_cm-1": 297, "symmetry": "Au", "relative_intensity": null, "raman_active": false, "kinetic_energy": "O 95%"}, {"frequency_cm-1": 300, "symmetry": "B2u (∥ b)", "relative_intensity": 0, "raman_active": false, "kinetic_energy": "O 100%"}, {"frequency_cm-1": 304, "symmetry": "B3u (∥ a)", "relative_intensity": 1, "raman_active": false, "kinetic_energy": "O 97%"}, {"frequency_cm-1": 325, "symmetry": "Ag", "relative_intensity": null, "raman_active": true, "kinetic_energy": "O 70%, Ta 18%", "motion": "shifts PO₄ groups"}, {"frequency_cm-1": 345, "symmetry": "B1u (∥ c)", "relative_intensity": 1, "raman_active": false, "kinetic_energy": "O 94%"}, {"frequency_cm-1": 356, "symmetry": "B1u (∥ c)", "relative_intensity": 0, "raman_active": false, "kinetic_energy": "O 82%"}, {"frequency_cm-1": 361, "symmetry": "B2g", "relative_intensity": null, "raman_active": true, "kinetic_energy": "O 66%, P 20%", "motion": "shifts PO₄ groups"}, {"frequency_cm-1": 362, "symmetry": "B3u (∥ a)", "relative_intensity": 1, "raman_active": false, "kinetic_energy": "O 89%"}, {"frequency_cm-1": 365, "symmetry": "B2u (∥ b)", "relative_intensity": 0, "raman_active": false, "kinetic_energy": "O 100%", "motion": "bends PO₄ groups"}, {"frequency_cm-1": 382, "symmetry": "Au", "relative_intensity": null, "raman_active": false, "kinetic_energy": "O 97%", "motion": "bends PO₄ groups"}, {"frequency_cm-1": 409, "symmetry": "B3g", "relative_intensity": null, "raman_active": true, "kinetic_energy": "O 99%", "motion": "bends PO₄ groups"}, {"frequency_cm-1": 418, "symmetry": "Ag", "relative_intensity": null, "raman_active": true, "kinetic_energy": "O 97%", "motion": "bends PO₄ groups"}, {"frequency_cm-1": 423, "symmetry": "B1g", "relative_intensity": null, "raman_active": true, "kinetic_energy": "O 100%", "motion": "bends PO₄ groups"}, {"frequency_cm-1": 424, "symmetry": "B2g", "relative_intensity": null, "raman_active": true, "kinetic_energy": "O 96%", "motion": "bends PO₄ groups"}, {"frequency_cm-1": 427, "symmetry": "B3u (∥ a)", "relative_intensity": 0, "raman_active": false, "kinetic_energy": "O 98%"}, {"frequency_cm-1": 430, "symmetry": "B1u (∥ c)", "relative_intensity": 0, "raman_active": false, "kinetic_energy": "O 98%"}, {"frequency_cm-1": 580, "symmetry": "Ag", "relative_intensity": null, "raman_active": true, "kinetic_energy": "O 55%, P 44%", "motion": "bends PO₄ groups"}, {"frequency_cm-1": 580, "symmetry": "B3u (∥ a)", "relative_intensity": 1, "raman_active": false, "kinetic_energy": "O 49%, P 48%", "motion": "bends PO₄ groups"}, {"frequency_cm-1": 585, "symmetry": "Au", "relative_intensity": null, "raman_active": false, "kinetic_energy": "O 66%, P 32%", "motion": "bends PO₄ groups"}, {"frequency_cm-1": 585, "symmetry": "B2u (∥ b)", "relative_intensity": 0, "raman_active": false, "kinetic_energy": "O 59%, P 40%", "motion": "bends PO₄ groups"}, {"frequency_cm-1": 589, "symmetry": "B2g", "relative_intensity": null, "raman_active": true, "kinetic_energy": "O 57%, P 40%", "motion": "bends PO₄ groups"}, {"frequency_cm-1": 590, "symmetry": "B3g", "relative_intensity": null, "raman_active": true, "kinetic_energy": "O 59%, P 39%", "motion": "bends PO₄ groups"}, {"frequency_cm-1": 592, "symmetry": "B1u (∥ c)", "relative_intensity": 0, "raman_active": false, "kinetic_energy": "O 52%, P 45%", "motion": "bends PO₄ groups"}, {"frequency_cm-1": 596, "symmetry": "B1g", "relative_intensity": null, "raman_active": true, "kinetic_energy": "O 61%, P 36%", "motion": "bends PO₄ groups"}, {"frequency_cm-1": 598, "symmetry": "B1u (∥ c)", "relative_intensity": 1, "raman_active": false, "kinetic_energy": "O 54%, P 44%", "motion": "bends PO₄ groups"}, {"frequency_cm-1": 606, "symmetry": "Ag", "relative_intensity": null, "raman_active": true, "kinetic_energy": "O 55%, P 39%", "motion": "bends PO₄ groups"}, {"frequency_cm-1": 614, "symmetry": "B2g", "relative_intensity": null, "raman_active": true, "kinetic_energy": "O 58%, P 41%", "motion": "bends PO₄ groups"}, {"frequency_cm-1": 616, "symmetry": "B3u (∥ a)", "relative_intensity": 0, "raman_active": false, "kinetic_energy": "O 60%, P 37%", "motion": "bends PO₄ groups"}, {"frequency_cm-1": 636, "symmetry": "B2u (∥ b)", "relative_intensity": 75, "raman_active": false, "kinetic_energy": "O 97%", "motion": "stretches Ta–O"}, {"frequency_cm-1": 639, "symmetry": "Au", "relative_intensity": null, "raman_active": false, "kinetic_energy": "O 93%", "motion": "stretches Ta–O"}, {"frequency_cm-1": 821, "symmetry": "B3u (∥ a)", "relative_intensity": 26, "raman_active": false, "kinetic_energy": "O 87%", "motion": "stretches Ta–O"}, {"frequency_cm-1": 840, "symmetry": "B1u (∥ c)", "relative_intensity": 79, "raman_active": false, "kinetic_energy": "O 87%", "motion": "stretches Ta–O"}, {"frequency_cm-1": 995, "symmetry": "Ag", "relative_intensity": null, "raman_active": true, "kinetic_energy": "O 64%, P 36%", "motion": "stretches P–O antisymmetrically"}, {"frequency_cm-1": 996, "symmetry": "B3u (∥ a)", "relative_intensity": 100, "raman_active": false, "kinetic_energy": "O 65%, P 35%", "motion": "stretches P–O antisymmetrically"}, {"frequency_cm-1": 1009, "symmetry": "B1u (∥ c)", "relative_intensity": 42, "raman_active": false, "kinetic_energy": "O 67%, P 33%", "motion": "stretches P–O antisymmetrically"}, {"frequency_cm-1": 1021, "symmetry": "B2g", "relative_intensity": null, "raman_active": true, "kinetic_energy": "O 65%, P 35%", "motion": "stretches P–O antisymmetrically"}, {"frequency_cm-1": 1028, "symmetry": "Ag", "relative_intensity": null, "raman_active": true, "kinetic_energy": "O 67%, P 33%", "motion": "stretches P–O antisymmetrically"}, {"frequency_cm-1": 1043, "symmetry": "B2u (∥ b)", "relative_intensity": 79, "raman_active": false, "kinetic_energy": "O 64%, P 36%", "motion": "stretches P–O antisymmetrically"}, {"frequency_cm-1": 1046, "symmetry": "Au", "relative_intensity": null, "raman_active": false, "kinetic_energy": "O 63%, P 37%", "motion": "stretches P–O antisymmetrically"}, {"frequency_cm-1": 1046, "symmetry": "B3g", "relative_intensity": null, "raman_active": true, "kinetic_energy": "O 63%, P 37%", "motion": "stretches P–O antisymmetrically"}, {"frequency_cm-1": 1048, "symmetry": "B1g", "relative_intensity": null, "raman_active": true, "kinetic_energy": "O 62%, P 38%", "motion": "stretches P–O antisymmetrically"}, {"frequency_cm-1": 1104, "symmetry": "B3u (∥ a)", "relative_intensity": 0, "raman_active": false, "kinetic_energy": "O 100%", "motion": "stretches P–O symmetrically"}, {"frequency_cm-1": 1108, "symmetry": "B2g", "relative_intensity": null, "raman_active": true, "kinetic_energy": "O 98%", "motion": "stretches P–O symmetrically"}, {"frequency_cm-1": 1112, "symmetry": "B1u (∥ c)", "relative_intensity": 1, "raman_active": false, "kinetic_energy": "O 96%", "motion": "stretches P–O symmetrically"}, {"frequency_cm-1": 1138, "symmetry": "Ag", "relative_intensity": null, "raman_active": true, "kinetic_energy": "O 100%", "motion": "stretches P–O symmetrically"}, {"frequency_cm-1": 1186, "symmetry": "B1u (∥ c)", "relative_intensity": 16, "raman_active": false, "kinetic_energy": "O 80%, P 19%", "motion": "stretches P–O antisymmetrically"}, {"frequency_cm-1": 1209, "symmetry": "B3u (∥ a)", "relative_intensity": 4, "raman_active": false, "kinetic_energy": "O 76%, P 23%", "motion": "stretches P–O antisymmetrically"}, {"frequency_cm-1": 1240, "symmetry": "B2g", "relative_intensity": null, "raman_active": true, "kinetic_energy": "O 69%, P 31%", "motion": "stretches P–O antisymmetrically"}]}}, "structure": {"cell": {"a": 11.329, "b": 5.366, "c": 6.721}, "sites": [["Ta", "4c", 0.0625, 0.25, 0.1684], ["P", "4c", 0.346, 0.25, 0.9724], ["O", "4a", 0, 0, 0], ["O", "4c", 0.215, 0.25, 0.0295], ["O", "4c", 0.4186, 0.25, 0.1647], ["O", "8d", 0.1278, 0.5155, 0.3533]], "relaxed_in": "r²SCAN", "starting_structure": "a calculated one from the Materials Project"}, "ground_state": {"method": "r²SCAN", "program": "dft", "energy_above_hull_meV_per_atom": 0, "magnetic_order": "none"}, "notes_on_the_results": {"notes": ["No line or strength counts as a value, since the structure is unstable.", "The Born charges, as means over directions and each element's atoms, are 7.59 for Ta, 4.98 for P and −2.51 for O. A line's dipole needn't follow from the mean Born charges, since their principal values run from −6.88 to −0.97 for O.", "An imaginary frequency means that in r²SCAN the crystal would distort along that vibration. Moving the atoms along the vibration at 47i cm⁻¹ would lower the space group to P2_12_12_1.", "The remaining notes are on the crystal's structure and ground state.", "The crystal's relaxation began in space group P2_1/m with 28 atoms in the primitive cell, and ended within 0.03 Å of the higher symmetry of space group Pnma."]}, "run_times": {"this_property": ["r²SCAN DFPT Γ-point phonons, permittivity and Born charges with their ground state (28 atoms, 24 k-points, 192-point k-mesh for the field's response in a reduced basis): 13 min on 16 vCPUs (AMD EPYC)."]}}